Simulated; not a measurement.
{"formula": "MgZrPdAg", "space_group": "F-43m", "property": "plasma frequency and Fermi velocity", "method": {"name": "r²SCAN", "program": "The DFT code and BoltzTraP2 26.3.1", "known_error": "In our tests on 28 metals, its plasma frequencies missed the measured ones by 13% in the median and were mostly too high, most of all in the magnets Fe and FeSn, at 1.7 and 2.6 times the measured."}, "notes": ["BoltzTraP2 interpolated the bands from 256 irreducible k-points. The sums over the Fermi surface are at 300 K, without spin–orbit coupling. The plasma frequency is Drude's, unscreened. All electrons are taken to have one mean free path λ, which isn't calculated. Correlations that make electrons heavier are left out."], "values": {"plasma_frequency_eV": 4.76, "rms_fermi_velocity_1e5_m_per_s": 4.66, "resistivity_times_mean_free_path_1e-16_ohm_m2": 10.7}, "structure": {"cell": {"a": 6.619}, "sites": [["Mg", "4a", 0, 0, 0], ["Zr", "4b", 0.5, 0.5, 0.5], ["Pd", "4c", 0.25, 0.25, 0.25], ["Ag", "4d", 0.75, 0.75, 0.75]], "relaxed_in": "r²SCAN", "starting_structure": "a calculated one from the Alexandria database"}, "ground_state": {"method": "r²SCAN", "program": "dft", "energy_above_hull_meV_per_atom": 51, "magnetic_order": "none"}, "notes_on_the_results": {"notes": ["On their own k-mesh, these sums have 0.72 states per eV and atom at the Fermi level."]}, "run_times": {"this_property": ["r²SCAN single point with band energies, 5 runs (4 atoms, 9×9×9 k-mesh): from 6 s (bands at 45 k-points) to 11 s (bands at 320 k-points) on 4 vCPUs (AMD EPYC), summing to 40 s.", "BoltzTraP2, band interpolation and Boltzmann transport, 3 runs (4 atoms, 3 bands): from 6 s (45 irreducible k-points) to 8 s (256 irreducible k-points) on 4 vCPUs (AMD EPYC), summing to 20 s.", "Together these used 4.0 vCPU-minutes."]}}